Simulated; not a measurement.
{"formula": "TiTa3N4", "space_group": "Pm-3m", "property": "surface energy and work function", "of": {"face": "(2 1 1)", "terminations": ["N (out of Ta2N2), with TiTaN2 at 0.89 Å beneath it as cut", "Ta2N (out of Ta2N2), with TiTaN2 at 0.89 Å beneath it as cut"]}, "method": {"name": "r²SCAN on a slab", "program": "dft", "known_error": "In our r²SCAN tests, work functions were 0.2 eV too low on average and up to 0.7 (37 faces of 16 crystals), and five elements' mean surface energies within 21% of measurement; compounds' are untested."}, "notes": ["The surface stress is rough: in our test on one face of a metal, it went from 0.8 to 1.9 N/m with the mesh and the thickness.", "The cut shares one plane's atoms unevenly between the two sides, and a face that ends in a whole plane can have very different values.", "The cut breaks 25.8 Ta–N (2.18 Å), 21.5 Ta–Ta (3.08 Å), 21.5 Ti–Ta (3.08 Å) and 8.6 Ti–N (2.18 Å) bonds per nm², for the two new faces together.", "The slab's two sides differ, so its energy and stress are their means, and any pair of numbers is in the order of the terminations.", "The slab is bare and stoichiometric. A learned potential (PET-OMat) chose its cut and starting positions, from which r²SCAN relaxed it, with its middle held. A reconstruction may have been missed, and no other thickness was tried.", "The values leave out spin–orbit coupling."], "caution": "Some of these results are doubtful; see the notes after them.", "values": {"mean_surface_energy_J_per_m2": 1.87, "work_function_eV": [4.33, 4.29], "mean_tensile_surface_stress_averaged_over_directions_N_per_m": 1.4, "outer_atoms_move_out_from_slab_middle_A": [{"N": -0.25}, {"Ta": -0.28, "N": -0.2}]}, "structure": {"cell": {"a": 4.361}, "sites": [["Ti", "1a", 0, 0, 0], ["Ta", "3c", 0, 0.5, 0.5], ["N", "1b", 0.5, 0.5, 0.5], ["N", "3d", 0.5, 0, 0]], "relaxed_in": "r²SCAN", "starting_structure": "an ordered model of a disordered alloy, made by putting other elements into a structure from the Materials Project or the Crystallography Open Database and relaxing it with the learned potential PET-OMat", "slab": {"atoms": 48, "thickness_A": 10.7, "surface_cell": {"a": 6.17, "b": 7.55, "gamma": 90.0}}}, "ground_state": {"method": "r²SCAN", "program": "dft", "energy_above_hull_meV_per_atom": 265, "magnetic_order": "none"}, "notes_on_the_results": {"notes": ["Relaxed in a learned potential, the crystal itself gains a little by distorting, which may have lowered this surface energy by up to 0.15 J/m².", "Another cut of this face gives 1.89 J/m², as the mean of its two sides.", "Another cut of this face gives 2.06 J/m²."]}, "run_times": {"this_property": ["The learned potential PET-OMat, first guess at the structure, which DFT may not use (8 atoms): 8 s on 4 vCPUs (AMD EPYC).", "The learned potential PET-OMat, screening and relaxations of candidate slabs, 4 runs (at most 112 atoms): from 30 s to 53 s (both of those: 1 face) on 16 vCPUs, summing to 2.8 min.", "r²SCAN relaxation in a fixed cell, 7 runs (cell with vacuum): from 46 s (40 atoms, 36 k-points, 11 steps) to 3.4 min (64 atoms, 36 k-points, 11 steps) on 16 vCPUs (AMD EPYC), summing to 14 min.", "r²SCAN single point, 7 runs (cell with vacuum): from 25 s (40 atoms, 81 k-points) to 2.1 min (64 atoms, 81 k-points) on 16 vCPUs (AMD EPYC), summing to 9.2 min.", "r²SCAN single point, 3 runs (8 atoms): from 32 s (2,106 k-points) to 67 s (2,664 k-points) on 4 vCPUs (AMD EPYC), summing to 2.5 min.", "Together these used 7.0 vCPU-hours.", "These runs were for 7 cuts of its faces together."]}}